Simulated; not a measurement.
{"conductor": "ScAl (CsCl type)", "space_group": "Pm-3m (221)", "shape": "a free-standing (111) film with both faces ending in Al", "atoms_in_the_bare_cut's_repeat": "Al10Sc9", "nominal_thickness_nm_at_r²SCAN's_lattice": 1.85, "series": ["The (111) films of ScAl (CsCl type) with both faces ending in Al", "Conductors' bare films of about 1.8 nm in thickness"], "about": "The ballistic conductance counts the channels that are open along the current, with the atoms at rest. It's the most that this perfect periodic structure could pass, with ideal contacts, and isn't a resistivity: a real line conducts far less once it's longer than a mean free path, and roughness can scatter its surface's states most.", "method": "Plane-wave PAW DFT in VASP, in r²SCAN, PBEsol and RPBE, at 450 eV, with the datasets Al and Sc_sv, about 15 Å of vacuum and no dipole correction. The structure is r²SCAN's, and in PBEsol and RPBE it's scaled evenly to that method's own bulk volume, without being relaxed again. The self-consistent run, which gives the work function, has a Gaussian smearing of 0.06 eV, and k-points that span 60 Å or more. In its fixed potential we took the bands and their slopes at 428 k-points in r²SCAN, on a mesh that is 3 times as fine near the Fermi level. Our own script then continued each level linearly across its cell of that mesh, found the chemical potential at 300 K, and averaged the number of open channels over the electrons' energies. The bulk's values are calculated likewise, along the same direction. The nominal thickness is that of a layer that holds the conductor's atoms at the bulk's mean volume for an atom. The excess energy is at 0 K, over as much of the bulk crystal as its atoms make, with the rest as Al metal. That is a lower bound, as the conductor may form a richer compound before it can stand beside that element. 1 fΩ m² is 10⁻¹⁵ Ω m², and one quantum is 77.5 µS.", "structure_found_by": "It's a flat cut through the crystal. It keeps r²SCAN's bulk lattice along its plane, in the shortest repeat. PBEsol relaxed all its atoms, both as cut and from a shaken start with no symmetry. The shaken one ended no lower, to within 7 meV, so r²SCAN then relaxed the other. Longer repeats and other packings weren't searched, so it needn't be the lowest form, and a real film might reconstruct or break up. r²SCAN's relaxation has 0.1 eV of smearing, and k-points that span 40 Å or more. With those it also tried a start with parallel moments and one with mixed signs. No moment of 0.1 μB stayed that lowers the cell by 3 meV, so the final runs start with no spin.", "tests": "Our sums gave free electrons' exact conductance within 1% in one, two and three dimensions, but they can miscount at a node or a small gap, usually upwards, unless the mesh there is very fine. Several metals' bulk conductances are within about 1% of those that a second code, our DFT code, gave by another method, and CoSi's and CuAl2's within 3%. A finer mesh moved most tested bulks' by at most about 1%. In seven films, of Cu, Ru, Mo, NiAl, MoP, CoSi and NbAs, a cutoff of 600 eV, 5 Å more vacuum, denser k-points or a finer mesh for the bands moved r²SCAN's conductance by at most 1.1%, its excess energy by 0.4% and its work function by 0.03 eV (0.7%). ", "lab_check": "The conductance hasn't been checked against measurements. The work functions missed our check, on 24 clean faces of ten elements, in films of 1.5 nm or more, against Derry, Kern and Worth's recommended values (as arXiv:1902.07811 quotes them). On average r²SCAN's were 0.28 eV (5.9%) off, PBEsol's 0.20 eV (4.2%) and RPBE's 0.41 eV (8.7%), mostly too low, where our mark was 5%. Their changes between faces were 38 to 43% off, against a mark of 35%, though about 89% had the right sign.", "results": {"r²SCAN": {"ballistic_conductance_along": {"[10-1]": {"in_quanta_of_2e2_over_h_per_nm_of_width": 5.96, "per_area_of_the_cross_section_per_fOhm_m2": 0.25, "the_bulk's_per_fOhm_m2": 0.387, "over_the_bulk's": 0.645, "quanta_with_the_chemical_potential_shifted_by_eV": {"-0.2": 6.49, "-0.1": 6.26, "+0.1": 4.52, "+0.2": 5.52}, "conductivity_over_the_bulk's_if_all_states_had_one_lifetime": 0.35}, "[1-21]": {"in_quanta_of_2e2_over_h_per_nm_of_width": 5.89, "per_area_of_the_cross_section_per_fOhm_m2": 0.247, "the_bulk's_per_fOhm_m2": 0.382, "over_the_bulk's": 0.645, "quanta_with_the_chemical_potential_shifted_by_eV": {"-0.2": 6.22, "-0.1": 6.16, "+0.1": 4.5, "+0.2": 5.45}, "conductivity_over_the_bulk's_if_all_states_had_one_lifetime": 0.35}}, "density_of_states_at_the_chemical_potential_per_eV_and_atom_of_the_conductor": 0.44, "the_bulk's_density_of_states": 0.358, "work_function_eV": 4.6, "excess_energy_eV_per_atom": 0.205, "excess_energy_per_nominal_surface_J_m2": 1.58}, "PBEsol": {"lengths_scaled_by": 0.992, "ballistic_conductance_along": {"[10-1]": {"in_quanta_of_2e2_over_h_per_nm_of_width": 5.72, "per_area_of_the_cross_section_per_fOhm_m2": 0.242, "the_bulk's_per_fOhm_m2": 0.381, "over_the_bulk's": 0.634, "quanta_with_the_chemical_potential_shifted_by_eV": {"-0.2": 6.58, "-0.1": 6.47, "+0.1": 4.72, "+0.2": 5.92}, "conductivity_over_the_bulk's_if_all_states_had_one_lifetime": 0.337}, "[1-21]": {"in_quanta_of_2e2_over_h_per_nm_of_width": 5.66, "per_area_of_the_cross_section_per_fOhm_m2": 0.239, "the_bulk's_per_fOhm_m2": 0.377, "over_the_bulk's": 0.633, "quanta_with_the_chemical_potential_shifted_by_eV": {"-0.2": 6.32, "-0.1": 6.35, "+0.1": 4.7, "+0.2": 5.82}, "conductivity_over_the_bulk's_if_all_states_had_one_lifetime": 0.337}}, "density_of_states_at_the_chemical_potential_per_eV_and_atom_of_the_conductor": 0.473, "the_bulk's_density_of_states": 0.38, "work_function_eV": 4.54, "excess_energy_eV_per_atom": 0.21, "excess_energy_per_nominal_surface_J_m2": 1.65}, "RPBE": {"lengths_scaled_by": 1.011, "ballistic_conductance_along": {"[10-1]": {"in_quanta_of_2e2_over_h_per_nm_of_width": 5.85, "per_area_of_the_cross_section_per_fOhm_m2": 0.242, "the_bulk's_per_fOhm_m2": 0.388, "over_the_bulk's": 0.625, "quanta_with_the_chemical_potential_shifted_by_eV": {"-0.2": 6.62, "-0.1": 6.35, "+0.1": 4.65, "+0.2": 6.62}, "conductivity_over_the_bulk's_if_all_states_had_one_lifetime": 0.322}, "[1-21]": {"in_quanta_of_2e2_over_h_per_nm_of_width": 5.78, "per_area_of_the_cross_section_per_fOhm_m2": 0.239, "the_bulk's_per_fOhm_m2": 0.384, "over_the_bulk's": 0.624, "quanta_with_the_chemical_potential_shifted_by_eV": {"-0.2": 6.34, "-0.1": 6.23, "+0.1": 4.63, "+0.2": 6.52}, "conductivity_over_the_bulk's_if_all_states_had_one_lifetime": 0.322}}, "density_of_states_at_the_chemical_potential_per_eV_and_atom_of_the_conductor": 0.506, "the_bulk's_density_of_states": 0.407, "work_function_eV": 4.38, "excess_energy_eV_per_atom": 0.178, "excess_energy_per_nominal_surface_J_m2": 1.34}}, "agreement_on_the_conductance_per_area": {"[10-1]": {"range_across_methods_as_percent_of_their_mean": 3, "it_is": "below the bulk's in every method"}, "[1-21]": {"range_across_methods_as_percent_of_their_mean": 3, "it_is": "below the bulk's in every method"}}, "inside_the_film": {"about": "In r²SCAN. The shares of the conductance along [10-1] weigh each state by its projections on the atoms' spheres, which favour d orbitals.", "layers": 19, "spacings_of_the_top_layers_in_the_bulk_and_here_A": [[0.974, 0.768], [0.974, 0.91], [0.974, 1.11]], "percent_of_the_conductance_by_layer_from_the_top": [["Al", 2.7], ["Sc", 9.4], ["Al", 0.6], ["Sc", 8.6], ["Al", 1.1], ["Sc", 9.4], ["Al", 0.6], ["Sc", 10.9], ["Al", 0.6], ["Sc", 12.2], ["Al", 0.6], ["Sc", 10.9], ["Al", 0.6], ["Sc", 9.4], ["Al", 1.1], ["Sc", 8.6], ["Al", 0.6], ["Sc", 9.4], ["Al", 2.7]]}, "structure_in_r²SCAN": {"repeat_A": [[4.7708, 0.0, 0.0], [2.3854, 4.1317, 0.0]], "currents'_directions": {"[10-1]": [1.0, 0.0, 0.0], "[1-21]": [0.0, -1.0, 0.0]}, "atoms_A": [["Al", 0.0, 0.0, 7.64], ["Sc", 2.385, 1.377, 8.407], ["Al", 4.771, 2.754, 9.317], ["Sc", 0.0, 0.0, 10.427], ["Al", 2.385, 1.377, 11.372], ["Sc", 4.771, 2.754, 12.35], ["Al", 0.0, 0.0, 13.325], ["Sc", 2.385, 1.377, 14.301], ["Al", 4.771, 2.754, 15.281], ["Sc", 0.0, 0.0, 16.25], ["Al", 2.385, 1.377, 17.219], ["Sc", 4.771, 2.754, 18.199], ["Al", 0.0, 0.0, 19.175], ["Sc", 2.385, 1.377, 20.15], ["Al", 4.771, 2.754, 21.128], ["Sc", 0.0, 0.0, 22.073], ["Al", 2.385, 1.377, 23.183], ["Sc", 4.771, 2.754, 24.093], ["Al", 0.0, 0.0, 24.86]]}, "run_times": ["r²SCAN relaxation of a bulk crystal, in VASP, 4 runs (1 to 2 atoms): 12 to 28 s each on 16 vCPUs (AMD EPYC, Intel Xeon).", "r²SCAN bands of a bulk crystal, in VASP (2 atoms): 175 s on 16 vCPUs (Intel Xeon).", "PBEsol relaxation of a bulk crystal, in VASP, 4 runs (1 to 2 atoms): 6 to 12 s each on 16 vCPUs (AMD EPYC, Intel Xeon).", "PBEsol bands of a bulk crystal, in VASP (2 atoms): 83 s on 16 vCPUs (AMD EPYC).", "RPBE relaxation of a bulk crystal, in VASP, 4 runs (1 to 2 atoms): 6 to 14 s each on 16 vCPUs (AMD EPYC, Intel Xeon).", "RPBE bands of a bulk crystal, in VASP (2 atoms): 83 s on 16 vCPUs (Intel Xeon).", "PBEsol relaxation of a film, in VASP, 2 runs (19 atoms): 281 to 573 s each on 32 vCPUs (AMD EPYC).", "r²SCAN relaxation of a film, in VASP (19 atoms): 805 s on 32 vCPUs (AMD EPYC).", "r²SCAN single point of a film, in VASP, 2 runs (19 atoms): 705 to 1,254 s each on 32 vCPUs (AMD EPYC, Intel Xeon).", "r²SCAN bands of a film, in VASP (19 atoms): 14,938 s on 32 vCPUs (AMD EPYC).", "r²SCAN single point of a bulk crystal, in VASP, 2 runs (1 to 2 atoms): 20 to 54 s each on 16 vCPUs (AMD EPYC).", "PBEsol bands of a film, in VASP (19 atoms): 3,797 s on 16 vCPUs (AMD EPYC).", "PBEsol single point of a bulk crystal, in VASP, 2 runs (1 to 2 atoms): 5 to 31 s each on 16 vCPUs (AMD EPYC).", "RPBE bands of a film, in VASP (19 atoms): 3,182 s on 32 vCPUs (Intel Xeon).", "RPBE single point of a bulk crystal, in VASP, 2 runs (1 to 2 atoms): 18 to 37 s each on 16 vCPUs (AMD EPYC, Intel Xeon)."]}